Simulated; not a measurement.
{"formula": "MnV2O4", "space_group": "Fd-3m", "property": "the elastic constants, and the bulk, shear and Young's moduli, in a hybrid", "method": {"name": "small strains in a hybrid, starting from the crystal as relaxed in PBE0", "program": "dft", "run_in": "PBE0", "in_general": "The crystal is strained slightly along each independent direction, in the hybrid that relaxed it and its own magnetic order. Each cell's atoms are relaxed on a coarse k-mesh, and r²SCAN's change of stress on a fine one corrects for that, except in a magnetic or correlated insulator, or where a strain nearly closes r²SCAN's gap. The moduli are Hill's means at 0 K. The DFT code relaxes the crystal and each strained cell's atoms, and gives the stresses. Our own scripts combine them and fit the constants."}, "caution": "Some of these results are doubtful; see the notes after them.", "structure": {"origin_choice": 2, "cell": {"a": 8.51}, "sites": [["Mn", "8a", 0.125, 0.125, 0.125], ["V", "16d", 0.5, 0.5, 0.5], ["O", "32e", 0.2631, 0.2631, 0.2631]], "relaxed_in": "PBE0", "starting_structure": "a measured one from the Crystallography Open Database"}, "values": {"bulk_modulus_in_GPa": null, "shear_modulus_in_GPa": null, "Young's_modulus_in_GPa": null}, "notes_on_the_results": {"notes": ["There are no reliable elastic constants in PBE0. A strained cell lies 2.8 meV per atom lower than it would if its stress were linear in the strain, so the stresses give no reliable elastic constants. That can happen where a strain lets an open shell's orbitals or spins settle into another state, or where the crystal is near an instability.", "A linear fit to the stresses all the same gives, in GPa, C₁₁ = 211, C₁₂ = 162, C₄₄ = 72.6 (atoms relaxed under strains of about 1%, averaged over magnetic domains). Hill's mean of those gives a bulk modulus of 178 GPa and a shear modulus of 47.2 GPa. These numbers may be far off, and don't count as results."]}, "run_times": {"this_calculation": ["PBE0 relaxation in a fixed cell for the elastic constants, 5 runs (14 atoms, 4×4×4 k-mesh, spin-polarised): from 59 s (2 steps) to 4.6 min (7 steps) on 16 vCPUs, summing to 13 min."]}}